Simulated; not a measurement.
{"formula": "Ni3Si", "space_group": "I4/mmm", "property": "relaxed structure and formation energy", "method": {"name": "r²SCAN", "program": "dft", "known_error": "On magnetic metals in our tests, it missed measured formation enthalpies by 0.08 eV per atom and volumes by 2% on average. Its competing phases and elements may have used any of our builds. Put on one zero, their energies agreed within 0.13 meV per atom in nine of ten, but about one magnetic run in fifty ended in another state."}, "notes": ["A learned potential took the relaxation's first steps, and DFT finished it. No distortion of lower symmetry was looked for, except any that an order of spins or orbitals brings, so the crystal may be unstable against one.", "The hull is built from a list of measured and predicted phases of these elements, in the same method. Most of those were relaxed by a learned potential and then loosely by DFT, which in a few left the potential's cell as it was.", "In our tests the cohesive energies of 22 transition metals missed by 0.4 eV per atom on average, and a compound carries its elements' errors in proportion.", "The states at the Fermi level are averaged over about 0.1 eV.", "A label such as Ni1 counts that element's sites, in the structure's order.", "The formation energy is relative to ferromagnetic fcc Ni and diamond Si."], "caution": "Some of these results are doubtful; see the notes after them.", "values": {"formation_energy_eV_per_atom": -0.387, "energy_above_hull_meV_per_atom": 50, "cohesive_energy_eV_per_atom": 5.04, "band_gap_eV": 0.0, "states_at_fermi_level_per_eV_per_atom": 1.03, "unenhanced_sommerfeld_coefficient_mJ_per_K2_per_mol_of_atoms": 2.42, "density_g_per_cm3": 8.11, "volume_Å3_per_atom": 10.45, "magnetic_order": "ferromagnetic", "kind_of_order_is_decided_in_this_method": false, "net_moment_μB_per_formula_unit": 0.57, "dimensions_of_bonding": 3, "is_polar": false, "nearest_neighbours_Å": {"Ni–Si": 2.42, "Ni–Ni": 2.43}, "neighbours": {"Ni1": "8 Ni (4 at 2.43 and 4 at 2.46 Å) and 4 Si at 2.47 Å [cuboctahedron]", "Ni2": "4 Si at 2.42 Å and 8 Ni at 2.46 Å [cuboctahedron]", "Ni3": "8 Ni (4 at 2.43 and 4 at 2.46 Å) and 4 Si at 2.47 Å [cuboctahedron]", "Si": "12 Ni (4 at 2.42 and 8 at 2.47 Å) [cuboctahedron]"}, "shortest_distances_of_other_pairs_Å": {"Si–Si": 3.49}, "lowest_mixture_of_other_formulas": [{"formula": "Ni31Si12", "space_group": "P321", "share_of_atoms": 0.896, "formation_energy_eV_per_atom": -0.466, "structure_is_from": "the Materials Project"}, {"formula": "Ni", "share_of_atoms": 0.104}], "energy_above_that_mixture_meV_per_atom": 31}, "measured": ["Measured on Ni3Si (Pm-3m): band gap 0 eV (metallic, no gap).", "Measured on Ni3Si (Pm-3m): density 7.857 g/cm³ (X-ray).", "Measured on Ni3Si (cubic, Pm-3m): density 7.87 g/cm³ (calculated from X-ray lattice constants).", "Measured on Ni3Si (Pm-3m): formation enthalpy -35.5 kcal/mol (298 K).", "Measured on Ni3Si (Pm-3m): formation enthalpy -149 kJ/mol (298 K)."], "structure": {"cell": {"a": 3.486, "c": 13.766}, "sites": [["Ni", "4c", 0, 0.5, 0], ["Ni", "4d", 0, 0.5, 0.25], ["Ni", "4e", 0, 0, 0.1235], ["Si", "4e", 0, 0, 0.3724]], "relaxed_in": "r²SCAN", "before_relaxation": {"source": "a calculated one from the Alexandria database", "space_group": "I4/mmm", "cell": {"a": 3.532, "c": 13.852}, "sites": [["Ni", "4c", 0, 0.5, 0], ["Ni", "4d", 0, 0.5, 0.25], ["Ni", "4e", 0, 0, 0.1245], ["Si", "4e", 0, 0, 0.373]]}}, "notes_on_the_results": {"notes": ["The crystal lies 50 meV per atom above another structure of this formula, one from the Materials Project in space group Pm-3m. That structure has a formation energy of −0.437 eV per atom and 10.4 Å³ per atom, and is listed with 4 atoms in its primitive cell. On its own mesh of k-points, that structure's gap is zero in r²SCAN. The Materials Project or the COD lists a sample in that space group.", "The magnetic order is undecided, since the lowest states are too close to rank with confidence. DFT often gives a metal weak moments that the real one lacks, so this one's may not be real."]}, "run_times": {"relaxation_and_ground_state": ["The learned potential PET-OMat, first guess at the structure, which DFT may not use (8 atoms): 7 s on 4 vCPUs (Intel Xeon).", "r²SCAN single point, 17 runs (8 atoms): from 8 s (400 k-points, light settings) to 30 s (400 k-points, spin-polarised, light settings) on 4 vCPUs (AMD EPYC), summing to 4.6 min.", "r²SCAN single point, 6 runs (16 atoms, 200 k-points, spin-polarised, light settings): 10 to 14 s each on 16 vCPUs (AMD EPYC), summing to 75 s.", "r²SCAN relaxation, 2 runs (8 atoms, spin-polarised): 14 s (512 k-points, 7 steps) and 15 s (1,125 k-points, 5 steps) on 16 vCPUs (AMD EPYC).", "r²SCAN relaxation (8 atoms, 512 k-points, 7 steps): 14 s on 4 vCPUs (AMD EPYC).", "r²SCAN single point with band energies (8 atoms, 1,125 k-points, bands at 255 k-points, spin-polarised): 15 s on 16 vCPUs (AMD EPYC).", "Together these used 51 vCPU-minutes."]}}